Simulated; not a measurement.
{"formula": "BaNiTiS3", "space_group": "Cmcm", "property": "magnetocrystalline anisotropy and orbital moments", "method": {"name": "r²SCAN with spin–orbit coupling, in the projected form, by second variation, summed by tetrahedra, without the spins' canting", "program": "dft", "known_error": "On 20 ferromagnetic metals in our tests, given their measured structures and orders, it had the measured easy direction for 16 and the anisotropy constant within a factor of two for 10, but another order can reverse its sign. r²SCAN has no unique form for spins that can tilt. On 60 random magnets with small cells, in the DFT code but with smearing, older PAW data and coarser k-meshes, the spin–orbit part in its multicollinear form, which we trust less, differed from the projected form's by a median of 21%, and had the other sign for 6."}, "notes": ["In the calculated order, spins are opposed in all of the Ni–Ti pairs at 3.02 Å and in none of the Ni–Ni pairs at 3.69 Å. The real crystal's pattern can be another.", "The anisotropy is for 0 K, and includes the dipolar energy. We haven't tested the orbital moments against measurements."], "caution": "Some of these results are doubtful; see the notes after them.", "structure": {"cell": {"a": 3.689, "b": 13.489, "c": 9.383}, "sites": [["Ba", "4c", 0, 0.257, 0.25], ["Ni", "4c", 0, 0.5325, 0.25], ["Ti", "4a", 0, 0, 0], ["S", "4c", 0, 0.9403, 0.25], ["S", "8f", 0, 0.3773, 0.5521]], "relaxed_in": "r²SCAN", "starting_structure": "a calculated one from the Alexandria database"}, "values": {"anisotropy_constant_MJ_per_m3": 0.034, "anisotropy_energy_meV_per_magnetic_atom": 0.013, "easy_axis": "c", "hard_axis": "a", "direction_is_clear_of_the_k_point_error": false, "orbital_moments_μB": {"spins along c": {"Ni": 0.021, "Ti": -0.003}, "spins along b": {"Ni": 0.016, "Ti": 0.002}}}, "ground_state": {"method": "r²SCAN", "program": "dft", "energy_above_hull_meV_per_atom": 39, "magnetic_order": "ferrimagnetic", "kind_of_order_is_decided_in_this_method": false}, "notes_on_the_results": {"notes": ["Spin–orbit coupling is added to the collinear state by second variation. In r²SCAN the spin moments within atomic spheres are Ni −0.14, Ti 0.23 μB. The magnetic atoms are taken to be those of Ni and Ti.", "The easiest direction comes out as c. Spins along b cost 0.0125 meV per magnetic atom more, and along a, the hardest, 0.0247. The barrier between the first two is K = 0.0344 MJ/m³, to within about 0.0184 from the k-points and how they are summed. K is too near its error, so which direction is easier isn't settled.", "In meV per magnetic atom, the energy along b less that along c is made of −0.0006 from spin–orbit coupling in second variation with smearing, +0.0134 from removing the smearing and −0.0002 from the dipolar fields between the atoms (without a sample's shape). Half the change in each element's spin–orbit energy is Ba −0.0004, Ni +0.0015, Ti +0.0014, S −0.0024. That splits what two elements cause together equally between them, and would add up to the first part if second order were exact. Here the shares add up to +0.0001, which is far from it, so they are at best a rough guide to which element causes the anisotropy.", "Orbital moments are means over a site's atoms, projected on orthogonalised (Löwdin) atomic orbitals, in second variation, and positive where parallel to the atom's spin.", "The elements' parts nearly cancel, so second variation may be far off a self-consistent result.", "The dipolar part is summed over the spin density of the run without spin–orbit coupling. It leaves out each atom's field on itself, taking an atom to be all the points that lie nearest to it. With touching spheres as the atoms, it would be −0.0003 meV per magnetic atom, in place of −0.0002.", "In its projected form, r²SCAN sees the spin density only along the direction that is being tested, so a tilt of the spins away from that direction has no exchange field. Symmetry lets the spins cant when they lie along some of these directions. The projected form leaves out the energy of that canting, which can exceed the whole anisotropy, and reverse its sign.", "The finest k-mesh has 1,536 points. The directions' energies are summed on it by tetrahedra, which have no smearing but converge more slowly with the k-mesh. The density, the spin and orbital moments and the elements' shares have a Gaussian smearing of 0.1 eV. The PAW data and the cutoff, of 528 eV, are the defaults of the DFT code.", "The remaining notes are on the crystal's structure and ground state.", "The magnetic order is undecided, since the lowest states are too close to rank with confidence. DFT often gives a metal weak moments that the real one lacks, so this one's may not be real."]}, "run_times": {"this_property": ["r²SCAN single point (12 atoms, 192 k-points, spin-polarised): 25 s on 8 vCPUs (Intel Xeon).", "NumPy and SciPy, dipolar sum over the spin density: 6 s on 8 vCPUs (Intel Xeon).", "r²SCAN single point with force-theorem magnetic anisotropy, continued from the converged state, 2 runs (12 atoms, 192 k-points, spin-polarised): 58 s and 2.8 min (1,536-point k-mesh for the non-self-consistent bands) on 8 vCPUs (Intel Xeon).", "Together these used 35 vCPU-minutes."]}}